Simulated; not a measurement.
{"formula": "Na2ThP2", "space_group": "P-3m1", "property": "relaxed structure and formation energy", "method": {"name": "r²SCAN", "program": "our DFT code", "known_error": "On compounds other than oxides and halides in our tests, it missed measured formation enthalpies by 0.06 eV per atom and volumes by 1.6% on average. Its competing phases and elements may have used any of our builds. Put on one zero, their energies agreed within 0.13 meV per atom in nine of ten, but about one magnetic run in fifty ended in another state."}, "notes": ["A learned potential took the relaxation's first steps, and DFT finished it. No distortion of lower symmetry was looked for, except any that an order of spins or orbitals brings, so the crystal may be unstable against one.", "The values with spin–orbit coupling rest on a further run, with no atom moved. All the others leave it out. In our tests on ThN and ThTe, the coupling raised the formation energy by 0.01 eV per atom in our DFT code, but by 0.06 and 0.03 in VASP.", "The hull is built from a list of measured and predicted phases of these elements, in the same method. Most of those were relaxed by a learned potential and then loosely by DFT, which in a few left the potential's cell as it was.", "In our tests the cohesive energies of Th to Cm missed by up to 1 eV per atom.", "The formation energy is relative to bcc Na, fcc Th and black P (measured enthalpies usually start from red P or else from white P, which lies higher).", "Our list of phases has no other structure of this formula, so none was compared.", "Thorium has no stable isotope, so this crystal is radioactive.", "The gap in r²SCAN is typically 20 to 30% too narrow, by our tests."], "structure": {"cell": {"a": 4.385, "c": 7.376}, "sites": [["Na", "2d", "1/3", "2/3", 0.3791], ["Th", "1a", 0, 0, 0], ["P", "2d", "1/3", "2/3", 0.7943]], "relaxed_in": "r²SCAN", "before_relaxation": {"source": "a calculated one from the Open Quantum Materials Database", "space_group": "P-3m1", "cell": {"a": 4.382, "c": 7.379}, "sites": [["Na", "2d", "1/3", "2/3", 0.3769], ["Th", "1a", 0, 0, 0], ["P", "2d", "1/3", "2/3", 0.7975]]}}, "values": {"formation_energy_eV_per_atom": -1.048, "energy_above_hull_meV_per_atom": 0, "cohesive_energy_eV_per_atom": 4.02, "band_gap_eV": 1.73, "gap_is_direct": false, "least_direct_gap_eV": 1.95, "density_g_per_cm3": 4.6, "volume_Å3_per_atom": 24.56, "magnetic_order": "none", "formation_energy_with_spin_orbit_eV_per_atom": -1.048, "band_gap_with_spin_orbit_eV": 1.72, "least_direct_gap_with_spin_orbit_eV": 1.91, "dimensions_of_bonding": 3, "is_polar": false, "nearest_neighbours_Å": {"Na–P": 2.84, "Th–P": 2.95}, "neighbours": {"Na": "4 P (3 at 2.84 and 1 at 3.06 Å) [NaP₄ tetrahedron, angles 101 to 117°]", "Th": "6 P at 2.95 Å [ThP₆ octahedron, angles 84 to 96°]", "P": "4 Na (3 at 2.84 and 1 at 3.06 Å) and 3 Th at 2.95 Å"}, "shortest_distances_of_other_pairs_Å": {"Na–Na": 3.1, "Na–Th": 3.77}, "lowest_mixture_of_other_formulas": [{"formula": "Na3P", "space_group": "P6_3/mmc", "share_of_atoms": 0.533, "formation_energy_eV_per_atom": -0.469, "structure_is_from": "the Materials Project"}, {"formula": "Th3P4", "space_group": "I-43d", "share_of_atoms": 0.467, "formation_energy_eV_per_atom": -1.63, "structure_is_from": "the Materials Project"}], "energy_above_that_mixture_meV_per_atom": -38}, "notes_on_the_results": {"notes": ["Through its 4 P, Na shares edges with 3 Na and 3 Th, and corners with 6 Na (Na–P–Na 101°) and 6 Th. Through its 6 P, Th shares edges with 6 Na and 6 Th, and corners with 12 Na.", "The relaxed crystal is itself among the listed phases, one from OQMD.", "No moments survive from a start with parallel spins.", "The band gap is indirect, from a point near k = (0.13, 0.13, 0) to a point near k = (0, 0.36, 0.44). The least direct gap lies at a point near k = (0.33, 0, 0.42). Here k is in the reciprocal axes of the conventional cell."]}, "run_times": {"relaxation_and_ground_state": ["The learned potential PET-MAD, first guess at the structure, which DFT may not use (5 atoms): 14 s on 4 vCPUs (AMD EPYC).", "Our DFT code, r²SCAN single point, 3 runs (5 atoms): from 6 s (375 k-points) to 8 s (81 k-points, spin-polarised) on 4 vCPUs (Intel Xeon), summing to 20 s.", "Our DFT code, r²SCAN relaxation (5 atoms, 81 k-points, 5 steps): 8 s on 4 vCPUs (Intel Xeon).", "Our DFT code, r²SCAN single point with band energies, 3 runs (5 atoms, 81 k-points): from 7 s (bands at 12 k-points) to 11 s (bands at 70 k-points) on 4 vCPUs (Intel Xeon), summing to 26 s.", "Our DFT code, r²SCAN+SOC single point with band energies (5 atoms, 75 k-points, bands at 10 k-points): 10 s on 4 vCPUs (Intel Xeon).", "Together these used 5.2 vCPU-minutes."]}}